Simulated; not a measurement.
{"formula": "Zn4Te3Se", "space_group": "P-43m", "property": "Seebeck coefficient against doping and temperature", "of": {"carriers": "holes"}, "method": {"name": "Boltzmann equation at a constant relaxation time, on r²SCAN's bands with spin–orbit coupling and without rVV10", "program": "The DFT code and BoltzTraP2 26.3.1"}, "notes": ["BoltzTraP2 interpolated the bands from 89 k-points that symmetry leaves distinct, and misses further points near the edges by about 1 meV.", "Each mass is that of one parabolic band with as many holes and the same conductivity or Seebeck coefficient.", "While one sign of carrier conducts, the coefficient depends on how the relaxation time changes with energy, and not on its length. The second set of values has scattering in proportion to the density of states, which in doped crystals missed measurements by more, nearly always falling short, and sometimes had the wrong sign.", "Doping only moves the Fermi level in the static crystal's bands, which is crude at 10²¹ per cm³. Phonon drag and polarons are left out, and whether the crystal can be so doped or so heated isn't calculated.", "The remaining notes are on the crystal's structure and ground state.", "The gap in r²SCAN+rVV10 is typically 20 to 30% too narrow, by our tests.", "With spin–orbit coupling a gap in r²SCAN+rVV10 is usually too narrow, so it needn't be nearer the real one than the gap without."], "caution": "Some of these results are doubtful; see the notes after them.", "values": {"net_doping_per_cm3": [1e+18, 1e+19, 1e+20, 1e+21], "seebeck_coefficient_microvolt_per_K": {"300 K": [462, 268, 105, 32], "600 K": [559, 362, 179, 65], "900 K": [621, 423, 234, 96]}, "seebeck_coefficient_with_scattering_by_density_of_states_microvolt_per_K": {"300 K": [407, 216, 66, 9], "600 K": [499, 303, 124, 21], "900 K": [552, 356, 168, 36]}, "conductivity_over_relaxation_time_1e18_per_ohm_m_s": {"300 K": [0.055, 0.54, 5.1, 40], "600 K": [0.051, 0.51, 4.9, 39], "900 K": [0.047, 0.47, 4.6, 38]}, "undoped_seebeck_coefficient_microvolt_per_K": {"900 K": -390}, "undoped_seebeck_coefficient_with_scattering_by_density_of_states_microvolt_per_K": {"900 K": -724}, "undoped_conductivity_over_relaxation_time_1e18_per_ohm_m_s": {"900 K": 0.001}, "undoped_carriers_of_each_sign_per_cm3": {"900 K": 5800000000000000.0}, "fermi_level_below_the_valence_band_top_eV": {"300 K": [-0.07, -0.01, 0.09, 0.36], "600 K": [-0.21, -0.08, 0.06, 0.35], "900 K": [-0.36, -0.18, 0.02, 0.33]}, "conductivity_mass_in_electron_masses": {"300 K": [0.51, 0.52, 0.55, 0.71], "600 K": [0.55, 0.56, 0.58, 0.72], "900 K": [0.6, 0.6, 0.62, 0.74]}, "seebeck_mass_in_electron_masses": {"300 K": [0.79, 0.79, 0.82, 1.1], "600 K": [0.83, 0.84, 0.86, 1.1], "900 K": [0.89, 0.9, 0.92, 1.1]}, "highest_power_factor_over_relaxation_time_1e10_W_per_m_K2_s": {"300 K": 5.8, "600 K": 17, "900 K": 35}, "doping_at_that_power_factor_per_cm3": {"300 K": 7e+19, "600 K": 3e+20, "900 K": 1e+21}, "seebeck_coefficient_at_that_power_factor_microvolt_per_K": {"300 K": 129, "600 K": 117, "900 K": 96}, "with_a_coefficient_of_at_least_100_microvolt_per_K": {"highest_power_factor_over_relaxation_time_1e10_W_per_m_K2_s": {"900 K": 35}, "doping_at_that_power_factor_per_cm3": {"900 K": 9e+20}, "seebeck_coefficient_at_that_power_factor_microvolt_per_K": {"900 K": 101}}, "gap_of_these_bands_eV": 1.38}, "structure": {"cell": {"a": 5.974}, "sites": [["Zn", "4e", 0.2406, 0.2406, 0.2406], ["Te", "3c", 0, 0.5, 0.5], ["Se", "1a", 0, 0, 0]], "relaxed_in": "r²SCAN+rVV10", "starting_structure": "an ordered model of a disordered alloy, made by putting other elements into a structure from the Materials Project or the Crystallography Open Database and relaxing it with the learned potential PET-OMat"}, "ground_state": {"method": "r²SCAN+rVV10", "program": "dft", "energy_above_hull_meV_per_atom": 18, "magnetic_order": "none"}, "notes_on_the_results": {"notes": ["The bands have a gap of 1.38 eV, against a gap of 1.62 eV without spin–orbit coupling.", "Within 0.3 eV of their top, the valence bands have maxima at Γ (one valley, shared by 2 bands).", "The undoped values hang on the gap, and the coefficient above all on the assumption that electrons and holes have the same relaxation time. At 900 K they hold only for a perfect crystal, since a real one's defects can outnumber so few carriers. At 300 and 600 K the gap is too wide for the sums to give them.", "The highest power factor is sought among the dopings of 10¹⁷ to 10²¹ per cm³ that give the coefficient the carriers' own sign, and leave the Fermi level within 0.5 eV of the gap. At 900 K it is still rising at one of those limits. At 900 K its coefficient is under 100 μV/K in size, so the carriers' own conduction of heat would leave a poor thermoelectric."], "on_the_method": {"known_error": "In our only tests with gaps over 1 eV in r²SCAN, on three oxides and TiCoSb, whose gaps reach 2.2 eV, it fell short of all 14 measured coefficients, typically by a third."}}, "run_times": {"this_property": ["r²SCAN single point, 2 runs (8 atoms): 5 s (54 k-points) and 8 s (256 k-points) on 4 vCPUs (AMD EPYC 9R45).", "r²SCAN single point with band energies, 2 runs (8 atoms, 54 k-points): 13 s (bands at 10 k-points) and 14 s (bands at 19 k-points) on 4 vCPUs (Intel Xeon Platinum 8488C).", "r²SCAN+SOC single point with band energies, 3 runs (8 atoms, 54 k-points): from 13 s (bands at 19 k-points) to 24 s (bands at 60 k-points) on 16 vCPUs (AMD EPYC), summing to 53 s.", "r²SCAN+SOC single point with band energies (8 atoms, 54 k-points, bands at 8 k-points): 22 s on 4 vCPUs (Intel Xeon).", "BoltzTraP2, band interpolation and Boltzmann transport (8 atoms, 18 bands, 89 irreducible k-points): 10 s on 4 vCPUs (AMD EPYC).", "BoltzTraP2, band interpolation and search for valleys (8 atoms, 18 bands, 89 irreducible k-points): 6 s on 4 vCPUs (AMD EPYC).", "Together these used 19 vCPU-minutes."]}}